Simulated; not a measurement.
{"formula": "CaMgSi", "space_group": "P4/nmm", "property": "Bader charges", "method": {"name": "r²SCAN, with Bader's analysis of the density", "program": "our DFT code", "known_error": "In our tests on over 100 crystals, our DFT code's and VASP's mean charges of an element differed by 0.01 e in the median, and by about 0.3 e at most, in perchlorates, where our DFT code's match a calculation with all the electrons."}, "notes": ["A Bader charge is not an oxidation state: in a salt it's usually smaller, and in an alloy it also counts how the atoms share the space.", "Our own script averages the atoms' charges, and gives any maximum of the density on a bond between two like atoms of a non-metal or metalloid to those atoms."], "caution": "The crystal's structure or ground state is in some doubt; see the notes after the results.", "values": {"mean_charges_e": {"Ca": 1.37, "Mg": 1.51, "Si": -2.87}, "mean_basin_volumes_Å3": {"Ca": 15.8, "Mg": 6.9, "Si": 47.2}}, "structure": {"origin_choice": 2, "cell": {"a": 4.381, "c": 7.282}, "sites": [["Ca", "2c", 0.25, 0.25, 0.3455], ["Mg", "2a", 0.75, 0.25, 0], ["Si", "2c", 0.25, 0.25, 0.7692]], "relaxed_in": "r²SCAN", "starting_structure": "a calculated one from the Alexandria database"}, "ground_state": {"method": "r²SCAN", "program": "our DFT code", "energy_above_hull_meV_per_atom": 25, "magnetic_order": "none"}, "notes_on_the_results": {"notes": ["The remaining notes are on the crystal's structure and ground state.", "The crystal lies 25 meV per atom above another structure of this formula, a measured one (COD 4000954) in space group Pnma.", "In r²SCAN, a gap as narrow as this crystal's is often half the real one, or less."]}, "run_times": {"this_property": ["Our DFT code, r²SCAN single point with Bader charges (6 atoms, 294 k-points): 8 s on 4 vCPUs (Intel Xeon)."]}}